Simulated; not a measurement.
{"formula": "C12H12Br2CuN2O3", "space_group": "P-1", "property": "refractive index and optical absorption", "method": {"name": "r²SCAN+rVV10 by independent particles, moved to HSE06's gap, without excitons, local fields, phonons or spin–orbit coupling", "program": "dft", "known_error": "We have no test on magnets, and in our tests on 54 other crystals with direct gaps over 1.2 eV, it missed the refractive index measured below the gap by 3% on average."}, "notes": ["The onsets share the error of HSE06's gap. In our tests on nine magnetic oxides of copper, HSE06's gap was always wider than the measured one, by 1.4 eV on average.", "Coordinates of k are in the reciprocal axes of the conventional cell.", "The remaining notes are on the crystal's structure and ground state.", "Without a U, the gap in r²SCAN+rVV10 of a compound with moments on an open d shell can be several times too narrow.", "r²SCAN+rVV10 can choose the wrong magnetic order, or give one to a crystal that really has none."], "caution": "Some of these results are doubtful; see the notes after them.", "structure": {"cell": {"a": 7.018, "b": 7.454, "c": 13.125, "alpha": 99.62, "beta": 103.35, "gamma": 99.46}, "sites": [["N", "2i", 0.1295, 0.043, 0.352], ["N", "2i", 0.1783, 0.962, 0.9391], ["H", "2i", 0.0441, 0.7662, 0.3586], ["H", "2i", 0.0659, 0.6893, 0.9409], ["H", "2i", 0.1193, 0.5697, 0.7529], ["H", "2i", 0.2091, 0.4889, 0.3833], ["H", "2i", 0.2116, 0.3915, 0.7639], ["H", "2i", 0.2119, 0.3769, 0.9554], ["H", "2i", 0.3759, 0.3889, 0.3205], ["H", "2i", 0.4023, 0.3963, 0.5527], ["H", "2i", 0.4003, 0.1414, 0.6524], ["H", "2i", 0.4483, 0.351, 0.939], ["H", "2i", 0.4615, 0.0348, 0.2352], ["H", "2i", 0.4934, 0.2941, 0.1407], ["Cu", "2i", 0.0432, 0.9567, 0.7899], ["C", "2i", 0.1306, 0.902, 0.4038], ["C", "2i", 0.1612, 0.8196, 0.9887], ["C", "2i", 0.2257, 0.3588, 0.3353], ["C", "2i", 0.2307, 0.2157, 0.4032], ["C", "2i", 0.2329, 0.9328, 0.5107], ["C", "2i", 0.2605, 0.8426, 0.0956], ["C", "2i", 0.2932, 0.2738, 0.9243], ["C", "2i", 0.2929, 0.1292, 0.9914], ["C", "2i", 0.3304, 0.2545, 0.5116], ["C", "2i", 0.3304, 0.1122, 0.5669], ["C", "2i", 0.3808, 0.0144, 0.1518], ["C", "2i", 0.3973, 0.1598, 0.0987], ["O", "2i", 0.0762, 0.3005, 0.2397], ["O", "2i", 0.2081, 0.1968, 0.816], ["O", "2i", 0.2273, 0.5091, 0.7386], ["Br", "2i", 0.2271, 0.6371, 0.1621], ["Br", "2i", 0.2318, 0.7337, 0.5832]], "relaxed_in": "r²SCAN+rVV10", "starting_structure": "a measured one from the Crystallography Open Database"}, "values": {"refractive_index_at_long_wavelengths": 1.79, "electronic_permittivity": 3.2, "refractive_index_at_589_nm": 1.82, "refractive_index_at_589_nm_by_polarisation": {"at 20° from a": 1.58, "at 50° from c": 1.86, "at 29° from b": 2.01}, "birefringence_at_long_wavelengths": 0.392, "birefringence_at_589_nm": 0.427, "abbe_number": 32, "onset_of_direct_absorption_at_1_per_μm_eV": 3.84, "onset_above_band_gap_eV": 0.05, "onset_of_direct_absorption_at_10_per_μm_eV": 4.98, "direct_absorption_at_589_nm_per_μm": 0, "efficiency_of_an_ideal_solar_cell_0.5_μm_thick_by_direct_absorption_percent": 0.1}, "ground_state": {"method": "r²SCAN+rVV10", "program": "dft", "energy_above_hull_meV_per_atom": 309, "magnetic_order": "antiferromagnetic"}, "notes_on_the_results": {"notes": ["Every transition is moved up by 2.03 eV, which makes the least direct gap 3.84 eV, as in HSE06. The band gap in HSE06 is 3.78 eV, and without phonons nothing is absorbed between the two.", "The transition across r²SCAN+rVV10's least direct gap, at the zone-boundary point k = (0, 0.5, −0.5), is weak: its Kane energy 2|p|²/m is 0.03 eV, as a mean over polarisations. The first transition at that point whose mean Kane energy is 1 eV or more lies 2.31 eV higher.", "Some polarisation reaches 1 per μm at 3.84 eV, but from 3.90 to 4.11 eV none does, and only at 4.75 eV do they all. The first polarisation lies at 36° from b and the last at 28° from c, 67° apart. In between, the strongest absorption falls back to 0.00 per μm, at 4.00 eV.", "Up to 11 eV, the mean ε₂, smoothed by 0.1 eV, has peaks of 3.9 at 6.6 eV and 2.3 at 8.1 eV.", "The shift exceeds the gap that it corrects, so the strength of the absorption near the edge is uncertain. Where that absorption is strong, the index is uncertain too, even at long wavelengths. In a magnet one shift for all transitions is crude, and those within an ion's own shell, which colour many such crystals, are missing. Local fields, which are strong in a molecule or a molecular ion, would lower the index most along its bonds, and can halve the birefringence, though they hardly changed a carbonate's.", "A weaker band lies below the main absorption, and the onset at 1 per μm may be either's."]}, "run_times": {"this_property": ["HSE06 single point with band energies (64 atoms, 18 k-points, bands at 8 k-points, spin-polarised): 3.8 min on 32 vCPUs (Intel Xeon).", "r²SCAN+rVV10 single point with independent-particle optics (64 atoms, 72 k-points, 36-point k-mesh for the optics, 276 bands, k·p interpolation between the k-points, spin-polarised): 4.7 min on 16 vCPUs (Intel Xeon).", "r²SCAN+rVV10 single point with independent-particle optics (64 atoms, 72 k-points, 1 k-point for the optics, 83 empty bands, spin-polarised): 2.7 min on 16 vCPUs (AMD EPYC).", "Together these used 4.0 vCPU-hours."]}}